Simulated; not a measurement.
{"formula": "Ba2MgAg3Bi4", "space_group": "P-4m2", "property": "optical response and colour of a metal", "method": {"name": "r²SCAN+rVV10", "program": "dft", "known_error": "In our tests on 21 metals, its reflectance near 633 nm missed the measured one by 4 percentage points in the median, but by 19 to 28 in copper, TiN and AuAl₂, and in an earlier test by 38 in VN."}, "notes": ["The spectrum is that of independent particles, without local fields or spin–orbit coupling. The free electrons' damping isn't calculated, but taken as 0.1 eV. The transitions between bands are smeared by 0.1 eV, and their lifetimes, which would smooth peaks and dips, are left out.", "A reflectance is a flat surface's at normal incidence, and the colour is that of its mirror reflection in daylight. They and ε are means over polarisations. The film is free-standing and has that mean ε, and the sunlight is AM1.5G. The sphere is far smaller than the wavelength, and a value for a range is a mean over photon energy.", "r²SCAN+rVV10 puts the filled d bands of Ag too high, so any transitions from them begin too low, in a true metal by some tenths of an eV.", "The lowest plasmon is taken as the first energy at which ε₁ rises through zero with an ε₂ under 2, or under 5 if that zero is sharp. The strongest peak of energy loss can lie far higher. Over 8 eV ε₁ often grazes zero, so the plasmon can be many eV wide, and another zero could have counted. Its energy hasn't been tested against measurement."], "structure": {"cell": {"a": 4.925, "c": 12.104}, "sites": [["Ba", "2g", 0, 0.5, 0.2562], ["Mg", "1a", 0, 0, 0], ["Ag", "1b", 0.5, 0.5, 0], ["Ag", "2g", 0, 0.5, 0.6326], ["Bi", "1c", 0.5, 0.5, 0.5], ["Bi", "1d", 0, 0, 0.5], ["Bi", "2g", 0, 0.5, 0.8641]], "relaxed_in": "r²SCAN+rVV10", "starting_structure": "a calculated one from the Alexandria database"}, "values": {"unscreened_plasma_energy_of_free_electrons_eV": 3.85, "least_unscreened_plasma_energy_over_polarisations_eV": 0.46, "polarisation_of_plasmon_and_onset": "across c", "lowest_plasmon_eV": 10.84, "interband_onset_eV": null, "reflectance_percent": {"450 nm": 50, "550 nm": 45, "633 nm": 45, "650 nm": 45}, "permittivity_at_633_nm": {"ε1": 10, "ε2": 17}, "interband_ε2": {"0.5 eV": 17, "0.75 eV": 11, "1 eV": 8.6, "1.25 eV": 6.1, "1.5 eV": 7.5, "2 eV": 17, "3 eV": 15, "5 eV": 6.6}, "colour_CIELAB": {"L*": 73, "a*": 2, "b*": -4, "C*": 5}, "sunlight_absorbed_by_an_opaque_piece_percent": 52, "daylight_through_a_10_nm_film_percent": 26, "width_of_hyperbolic_range_eV": 0.75, "absorption_of_a_small_sphere_in_water_um2_per_um3": {"400 to 700 nm": 12, "700 to 1350 nm": 8.1}, "mean_interband_ε2_from_800_to_2500_nm": 9.5}, "ground_state": {"method": "r²SCAN+rVV10", "program": "dft", "energy_above_hull_meV_per_atom": 23, "magnetic_order": "none"}, "notes_on_the_results": {"notes": ["The free electrons' plasma energy is 3.85 eV (4.7 across c and 0.5 along c). The plasmon is given for light polarised across c, where the crystal conducts best. That polarisation's ε₁ first rises through zero at 1.33 eV, but with an ε₂ of 6.4 that is too damped to count as a plasmon. The lowest zero that is sharp, or has little loss, is the plasmon at 10.84 eV.", "Up to 8 eV, the mean ε₂ of the transitions between bands has local peaks of 18 at 0.6 eV and 19 at 2.8 eV. For light polarised across c, the ε₂ of the transitions between bands is already over 1 at 0.3 eV, the lowest energy that is looked at, so no onset is given. A clear window, in which it stays under 1 just above the plasmon, is looked for only where the plasmon lies under 5 eV.", "At 633 nm, by axis, ε is 7.2 + 13i across c and 16 + 25i along c. Depending on the polarisation, it reflects 41% across c and 53% along c, a contrast of 11 points by the unrounded values.", "Between 0.5 and 5 eV, a small sphere of it in water absorbs with its most prominent peak at 1.27 eV, where its cross-section for each volume is 13 μm² per μm³ and ε is −1.8 + 6.9i for the polarisation that absorbs most. By 5 eV that cross-section has risen further, to 82. The sphere's plasmon needs ε₁ near −3.5 and a small ε₂.", "From 0.3 eV, the lowest energy that is looked at, to 1.05 eV the crystal is hyperbolic: ε₁ is negative for one polarisation and positive for another, and in both larger in size than ε₂. The loss matters least at 0.33 eV, where ε is −156 + 61i across c and 22 + 2.6i along c. Its upper end is set by the negative ε₁, and just beyond it ε is −8.7 + 8.8i across c."]}, "run_times": {"this_property": ["r²SCAN+rVV10 single point with independent-particle optics (10 atoms, 196 k-points, 98-point k-mesh for the optics, 165 bands, k·p interpolation between the k-points): 2.0 min on 4 vCPUs (AMD EPYC)."]}}